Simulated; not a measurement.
{"formula": "Ba3BiSn2O9", "space_group": "P-3m1", "property": "Bader charges", "method": {"name": "r²SCAN, with Bader's analysis of the density", "program": "our DFT code", "known_error": "In our tests on over 100 crystals, our DFT code's and VASP's mean charges of an element differed by 0.01 e in the median, and by about 0.3 e at most, in perchlorates, where our DFT code's match a calculation with all the electrons."}, "notes": ["Sites are numbered by element in the order of the structure's list, and are given only where an element's atoms differ by 0.05 e or more.", "A Bader charge is not an oxidation state: in a salt it's usually smaller, and in an alloy it also counts how the atoms share the space.", "Our own script averages the atoms' charges, and gives any maximum of the density on a bond between two like atoms of a non-metal or metalloid to those atoms.", "Electrons between the atoms, as in an electride, count as an atom's unless the density has a maximum there.", "The values leave out spin–orbit coupling."], "caution": "The crystal's structure or ground state is in some doubt; see the notes after the results.", "values": {"mean_charges_e": {"Ba": 1.59, "Bi": 2.28, "Sn": 2.53, "O": -1.35}, "charges_of_unlike_sites_e": {"O1": -1.39, "O2": -1.33}, "mean_basin_volumes_Å3": {"Ba": 22.7, "Bi": 13.7, "Sn": 9.8, "O": 13.7}}, "structure": {"cell": {"a": 5.958, "c": 7.307}, "sites": [["Ba", "1a", 0, 0, 0], ["Ba", "2d", "1/3", "2/3", 0.3334], ["Bi", "1b", 0, 0, 0.5], ["Sn", "2d", "1/3", "2/3", 0.8413], ["O", "3e", 0.5, 0, 0], ["O", "6i", 0.1723, 0.8277, 0.6735]], "relaxed_in": "r²SCAN", "starting_structure": "a calculated one from the Alexandria database"}, "ground_state": {"method": "r²SCAN", "program": "our DFT code", "energy_above_hull_meV_per_atom": 23, "magnetic_order": "none"}, "notes_on_the_results": {"notes": ["The remaining notes are on the crystal's structure and ground state.", "The ground state's Fermi level lies about 0.7 eV below a gap of about 1.1 eV, with 1 hole between them for every 15 atoms.", "By the formula's charges, its Bi has a partly filled s shell, so in the real crystal those ions may split into two valences and open a gap. In our tests BaBiO₃, SrBiO₃ and BiO₂ were metals with one Bi site, but had gaps in lower forms with two."]}, "run_times": {"this_property": ["Our DFT code, r²SCAN single point with Bader charges (15 atoms, 525 k-points): 10 s on 16 vCPUs (AMD EPYC)."]}}